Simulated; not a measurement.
{"formula": "AgIn5S8", "space_group": "F-43m", "property": "Raman spectrum", "method": {"name": "harmonic modes at Γ, from force constants, Born charges and Raman tensors by perturbation theory in r²SCAN, with Placzek's formula for a powder's areas at 532 nm and 300 K, off resonance", "program": "The DFT code, with our own scripts for the modes, their symmetries and their areas", "known_error": "In our tests on 40 insulators, half of 110 measured Raman lines were met within 1.4%, and nine in ten within 7%."}, "notes": ["Strongest means of largest area. Widths aren't calculated, and a narrow line may stand taller.", "Only a few kinds of bond are examined in naming a mode's motion, so it may also stretch others.", "Polar modes are given at their transverse frequencies, with only the Raman area that is scattered within about 15 cm⁻¹ of those. Their longitudinal and oblique waves scatter at other frequencies, and are left out of the lines, the total and the shares.", "The remaining notes are on the crystal's structure and ground state.", "r²SCAN puts Cu's and Ag's filled d levels too high, so such a compound's gap is typically 0.6 to 1.1 eV too narrow, and can close."], "caution": "Some of these results are doubtful; see the notes after them.", "values": {"lines_allowed_by_symmetry": 13, "strongest_line_cm-1": null, "strongest_line_percent_of_area": null, "strongest_line_efficiency_1e-9_per_cm_per_sr": null, "total_efficiency_1e-9_per_cm_per_sr": null, "lines": [{"frequency_cm-1": 68, "symmetry": "T2", "area_percent_of_strongest": null, "kinetic_energy_and_motion": "Ag 57%, In 32%"}, {"frequency_cm-1": 81, "symmetry": "E", "area_percent_of_strongest": null, "kinetic_energy_and_motion": "In 92%"}, {"frequency_cm-1": 90, "symmetry": "T2", "area_percent_of_strongest": null, "kinetic_energy_and_motion": "In 70%, Ag 19%"}, {"frequency_cm-1": 161, "symmetry": "T2", "area_percent_of_strongest": null, "kinetic_energy_and_motion": "In 78%"}, {"frequency_cm-1": 185, "symmetry": "E", "area_percent_of_strongest": null, "kinetic_energy_and_motion": "S 99%"}, {"frequency_cm-1": 186, "symmetry": "A1", "area_percent_of_strongest": null, "kinetic_energy_and_motion": "In 97%"}, {"frequency_cm-1": 206, "symmetry": "T2", "area_percent_of_strongest": null, "kinetic_energy_and_motion": "S 70%, In 30%; stretches In–S"}, {"frequency_cm-1": 248, "symmetry": "T2", "area_percent_of_strongest": null, "kinetic_energy_and_motion": "S 86%; stretches In–S"}, {"frequency_cm-1": 278, "symmetry": "E", "area_percent_of_strongest": null, "kinetic_energy_and_motion": "S 93%; stretches In–S"}, {"frequency_cm-1": 283, "symmetry": "T2", "area_percent_of_strongest": null, "kinetic_energy_and_motion": "S 93%; stretches In–S"}, {"frequency_cm-1": 320, "symmetry": "T2", "area_percent_of_strongest": null, "kinetic_energy_and_motion": "S 90%; stretches In–S and Ag–S"}, {"frequency_cm-1": 338, "symmetry": "A1", "area_percent_of_strongest": null, "kinetic_energy_and_motion": "S 99%; stretches In–S"}, {"frequency_cm-1": 366, "symmetry": "A1", "area_percent_of_strongest": null, "kinetic_energy_and_motion": "S 98%; stretches In–S and Ag–S"}], "optical_modes_by_where_symmetry_allows_them": {"Raman": "3A1 + 3E", "Raman and infrared": "7T2", "neither Raman nor infrared": "3T1"}, "mean_electronic_permittivity": 7.06}, "structure": {"cell": {"a": 10.882}, "sites": [["Ag", "4a", 0, 0, 0], ["In", "4c", 0.25, 0.25, 0.25], ["In", "16e", 0.6309, 0.6309, 0.6309], ["S", "16e", 0.3839, 0.3839, 0.3839], ["S", "16e", 0.8676, 0.8676, 0.8676]], "relaxed_in": "r²SCAN", "starting_structure": "a calculated one from the Materials Project"}, "ground_state": {"method": "r²SCAN", "program": "dft", "energy_above_hull_meV_per_atom": 0, "magnetic_order": "none"}, "notes_on_the_results": {"notes": ["In r²SCAN the least direct gap is only 0.51 eV, under our limit of 0.7 eV, below which a response of third order depends strongly on the gap, and may not be converged. So the lines' areas are unsettled, and nothing that rests on them counts as a value.", "By the unsettled areas, the line of largest area, at 366 cm⁻¹ and of symmetry A1, has an efficiency of 2610 × 10⁻⁹ per cm and steradian, and 41% of the area of all the transverse lines. Together, they have 6299 × 10⁻⁹ per cm and steradian.", "In the vibration at 366 cm⁻¹, with the largest move of an atom taken as 0.1 Å, the first-order changes of length include +0.10 Å for Ag–S (2.50 Å long) and −0.06 to 0.00 Å for In–S (2.52 to 2.70 Å long, and changing most at 2.58).", "For the three strongest lines by the unsettled areas, the sites with at least 15% of the kinetic energy are: S2 (97%) in the A1 line at 366 cm⁻¹; In2 (97%) in the A1 line at 186 cm⁻¹; S1 (99%) in the A1 line at 338 cm⁻¹. An element's sites are numbered in the structure's order.", "With a least direct gap of only 0.51 eV in r²SCAN, the Raman strengths are rough, and in our test a gap of 1.2 eV gave ZnO the wrong strongest line. They grow fast as a gap narrows, so any error in the gap shows in them, and a laser of 2.33 eV that is near the real gap, or above it, gives other strengths, by resonance.", "A separate calculation of its harmonic spectrum, by frozen waves, found no imaginary mode at its own wavevectors.", "The remaining notes are on the crystal's structure and ground state.", "Learned potentials relaxed some other structures of this formula and put them higher, and DFT didn't calculate them, so one may still be lower."]}, "run_times": {"this_property": ["r²SCAN DFPT Γ-point phonons, permittivity and Born charges with their ground state (14 atoms, 5×5×5 k-mesh, further k-points of its own for the field's response): 62 s on 16 vCPUs (AMD EPYC).", "r²SCAN DFPT Raman tensors and χ⁽²⁾ with their ground state (14 atoms, 3×3×3 k-mesh, 6×6×6 k-mesh for the density and further k-points of its own for the field's response): 8.8 min on 16 vCPUs (AMD EPYC).", "Together these used 2.6 vCPU-hours."]}}